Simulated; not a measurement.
{"step": "chd* → cyclo[CH2CHCHCHCHCH]* + H*", "covered_by": "cymene*, 1 in the cell, or 0.6 a nm²", "abbreviations": {"cymene": "p-cymene, C10H14", "chd": "1,3-cyclohexadiene, C6H8"}, "face": "Ru(0001)", "about": "Part of a network of reactions for the thermal atomic layer deposition of Ru on itself. The slab was cut from the crystal at rev-vdW-DF2's lattice (a = 2.711, c = 4.276 Å), and is 6.4 Å thick, with its lowest 50% of atoms held. In rev-vdW-DF2's tests of this slab with Cl, CO and an adatom, a finer k-mesh than the energies' moved an energy of adsorption by up to 0.01 eV (0.5%), a wider cell (where the site was the same) by 0.01 eV (0.6%), and more held layers by 0.07 eV (3.3%), where the percentages are of those energies' mean size.", "method": "Plane-wave PAW DFT in our DFT code. rev-vdW-DF2 made the structures and vibrations, from starts that learned potentials proposed, and r²SCAN+rVV10, optB88-vdW and RPBE are single points on those structures. optB88-vdW is close kin to rev-vdW-DF2, so their agreement shows little. RPBE has no dispersion, so it binds large fragments too weakly, to the slab and to each other. A star marks what is adsorbed. Energies are electronic, with no zero-point energy unless they say so. PET-MAD ran with D3 dispersion. The slab is Ru100, with its lowest 50 atoms held, in a cell of 1.59 nm² by 25 Å, with a dipole correction. Its k-mesh is 2×2 shifted for structures and 3×3 shifted for energies, which are extrapolated from a Gaussian smearing of 0.2 eV. Each energy had a search for lower electronic states. rev-vdW-DF2's also tested for a magnet, and the other methods have spin only where it found one. In a bond or a structure the slab's atoms are marked (s) and the layer's (l), and z is from the slab's highest atom under the layer alone. Atoms count as bonded within 1.22 times the sum of their covalent radii plus 0.1 Å, and hollows of different stacking aren't told apart. Wavenumbers are with the slab held still, so by the reduced mass the stretch of a bond to one of its atoms is too low, by up to about half where that atom is much the lighter. The layer is held still too, so the stretch of a heavy atom's bond to one of its light atoms can be several times too low. The layer's copies are spectators, and whatever the equation names is added to them. Every structure has that same count, which stay whole on the slab but are arranged anew, and its energy is taken against the layer alone, as its own search arranged it, which needn't be the lowest way. What is added can squeeze the spectators into the rest of a small cell, which can cost more than on a wide face at this coverage. Only a metal atom that is added, bare or in a complex, may bond to spectators, and not if one of its ligands is their like. Any other bond to one counts as another species, and so as another step. Whether such a layer would form, or last at a process's temperature, isn't tested here. Each reactant and product is at its lowest found, in a cell of its own with the whole layer.", "the_layer_alone_in_rev-vdW-DF2": {"copies_by_their_bonds": {"C to 1 Ru (×5); H to 1 Ru": 1}}, "search": "The learned potential PET-MAD began 18 scans and 40 guesses with the bonds half made, tried tops in 64 further arrangements of the spectators, and refined the lowest. DFT tried 3 of its lowest paths, and a lower one may exist. Moves between sites, of the spectators too, are taken to be faster than the step.", "known_errors": ["Against 15 barriers of small molecules on Ru, Rh, Ir and NiAl, derived from measurements (three are those of functionals that match molecular beams, one of them RPBE), the mean absolute error was 0.41 eV (46% of the mean size) in rev-vdW-DF2, 0.50 (55%) in r²SCAN+rVV10, 0.35 (39%) in optB88-vdW and 0.16 (18%) in RPBE. On average rev-vdW-DF2 put the 7 from the gas 0.56 eV (77%) too low, the 5 splittings on the surface 0.29 eV (31%) too low and the 3 recombinations 0.28 eV (22%) too high. In rev-vdW-DF2, 29 differences between them of over 0.2 eV (0.87 on average) were 58% off, and 86% had the right sign. So rev-vdW-DF2 missed our pass mark (0.2 eV and 25%, with differences under 50% off and 85% right in sign). RPBE met it. Trends between faces are barely tested. No measured case had a halogen, a precursor or a large ligand, or was on Mo or a silicide.", "That check is of clean faces. Among spectators only two values were checked, water's binding among O on Ru and CO's barrier to burning among O on Rh (with 0.44 of a layer, against the measured 0.5), and the mean absolute error was 0.18 eV (20% of the mean size) in rev-vdW-DF2, 0.33 (37%) in r²SCAN+rVV10, 0.18 (21%) in optB88-vdW and 0.27 (30%) in RPBE. These are too few for a pass.", "A lower arrangement may exist. A fragment that is no step's reactant has seldom had such a start.", "Of 161 random states and tops on covered faces, a search twice as long from another seed found one lower by over 0.1 eV for 29 (18%), by 1.12 eV at most, and only a higher one for 25. It found one for 1 of the 2 that had none.", "In 14 random cases with no spin in the narrower cells, VASP's r²SCAN+rVV10 gave the saddles' heights over their two ends within 0.008 eV of this program's on average (1.0% of their mean size), and 0.04 eV at worst."], "outcome": "The top is a saddle that was converged on DFT's forces, with a negative curvature along its mode. DFT relaxations from its two sides gave the structures before and after it. Those could stop at 0.05 eV/Å, so either may be a shelf and no true minimum.", "top_above_the_reactants_eV": {"covered": {"rev-vdW-DF2": -0.04, "r²SCAN+rVV10": -0.04, "optB88-vdW": 0.05, "RPBE": 0.06, "range": "0.10 eV, of values near zero (0.09 eV without RPBE)"}, "clean": {"rev-vdW-DF2": 0.02, "r²SCAN+rVV10": 0.02, "optB88-vdW": 0.09, "RPBE": 0.1}}, "top_above_the_free_molecule_eV": {"covered": {"rev-vdW-DF2": -2.21, "r²SCAN+rVV10": -2.57, "optB88-vdW": -1.99, "RPBE": -0.29, "range": "2.28 eV, 129% of their mean size (0.58 eV without RPBE)", "signs": "agree"}, "clean": {"rev-vdW-DF2": -2.46, "r²SCAN+rVV10": -2.87, "optB88-vdW": -2.2, "RPBE": -0.62}}, "rise_of_the_top_from_the_clean_face_eV": {"rev-vdW-DF2": 0.25, "r²SCAN+rVV10": 0.3, "optB88-vdW": 0.21, "RPBE": 0.33, "range": "0.12 eV, 44% of their mean size (0.09 eV without RPBE)", "signs": "agree"}, "rates": {"about": "By transition-state theory, at kT/h over the highest in free energy of the top and the two sides, with no tunnelling, diffusion or count of equivalent paths. Where two fragments meet, a constant is per site, and is to be multiplied by both coverages. The adsorbate's atoms vibrate harmonically on a rigid slab, with imaginary modes and those under 50 cm⁻¹ raised to that, which understates the entropy of what is loosely bound. They leave out the layer's own vibrations and the entropy of its arrangements. The products apart have no energy here, so no rise to them is counted.", "°C": [200, 300, 400], "forward": "In every method its free energy only falls, so it's at the theory's ceiling of kT/h, about 1e13 per s.", "from_the_gas": {"about": "Of an ideal gas that is trapped at every collision, and then either leaves or takes this step, on 15 sites a nm². It assumes a free way to where the path begins, which may be a ready hole in the layer, so the real chance may be orders of magnitude lower.", "collisions_per_site_and_s_at_10_Pa": [9000.0, 8200.0, 7600.0], "log10_chance_per_collision_if_the_way_in_is_free": {"rev-vdW-DF2": [0.0, 0.0, 0.0], "r²SCAN+rVV10": [0.0, 0.0, 0.0], "optB88-vdW": [0.0, 0.0, 0.0], "RPBE": [-1.3, -1.9, -2.2], "range": [1.3, 1.9, 2.2], "range_without_RPBE": [0.0, 0.0, 0.0]}}}, "in_rev-vdW-DF2": {"apart": {"chd*": "C to 1 Ru (×3); C to 2 Ru; H to 1 Ru", "H*": "H to 3 Ru"}, "along_the_path": {"before": {"eV_against_the_top_on_the_structures_mesh": -0.02, "parting_C7–H8_Å": 1.22, "bonded": "C to 1 Ru (×4); C to 2 Ru; H to 1 Ru"}, "top": {"eV_against_the_top_on_the_structures_mesh": 0.0, "parting_C7–H8_Å": 1.38, "bonded": "C to 1 Ru (×5); H to 1 Ru"}, "after": {"eV_against_the_top_on_the_structures_mesh": -0.51, "parting_C7–H8_Å": 2.31, "bonded": "C to 1 Ru (×5); H to 3 Ru"}}, "at_the_top": {"bonds_to_the_slab_Å": {"C1–Ru(s)": [2.47], "C3–Ru(s)": [2.13], "C5–Ru(s)": [2.35], "C7–Ru(s)": [2.3], "H8–Ru(s)": [1.73], "C13–Ru(s)": [2.17]}, "own_bonds_Å": {"C1–C3": 1.45, "C3–C5": 1.46, "C5–C7": 1.47, "C7–H8": 1.38, "C7–C10": 1.52, "C1–C13": 1.44, "C10–C13": 1.52}, "bader_charge_e": -0.43, "bader_charges_e": {"C1": -0.14, "C3": -0.12, "C5": -0.14, "C7": -0.08, "C10": 0.06, "C13": -0.12}, "work_function_eV": {"the_layer_alone": 4.25, "with_it": 3.79}, "wavenumbers_cm-1": "530i 98 107 119 216 267 297 419 509 516 522 598 635 734 775 818 823 868 897 914 946 985 1042 1087 1108 1121 1168 1232 1267 1315 1333 1355 1366 1409 1714 2850 2873 2907 2929 2982 3010 3044", "to_the_nearest_spectators_Å": ["H12–H(l) 2.39"], "structure_Å": "C1 0.00 0.00 1.98; H2 -0.98 0.48 2.18; C3 0.05 -1.45 2.05; H4 -0.78 -1.98 2.52; C5 1.36 -2.09 2.01; H6 1.38 -3.16 2.27; C7 2.58 -1.33 2.34; H8 3.54 -1.07 1.40; H9 3.29 -1.92 2.94; C10 2.34 0.08 2.88; H11 2.10 0.00 3.96; H12 3.27 0.67 2.80; C13 1.20 0.79 2.17; H14 1.02 1.81 2.53; Ru(s) 1.21 0.84 0.00; Ru(s) -0.18 -1.55 -0.07; Ru(s) 2.57 -1.58 0.06; H(l) 4.63 2.62 2.53"}}, "notes": ["Some of the clean face's values are from a cell of another width.", "Where a top lies below the reactants or the products, the barrier is only the rise to the higher of those."], "doubts": ["The barrier to getting through the layer from the gas has no estimate here, and may be what limits this step."], "run_times": ["a search for a fragment's layers with the learned potential PET-MAD (244 atoms): 3,726 s on 16 vCPUs (AMD EPYC).", "anneals by molecular dynamics, and relaxations with a learned potential, and not DFT (124 atoms): 136 s on one shared H100.", "relaxations with a learned potential, and not DFT (124 atoms): 2 s on one shared H100.", "rev-vdW-DF2 relaxation of a slab in our DFT code, 5 runs (124 atoms): 252 to 509 s each on 16 vCPUs (AMD EPYC).", "a run of our DFT code that needed more memory (124 atoms): 637 s on 16 vCPUs (AMD EPYC).", "rev-vdW-DF2 single point on a slab in our DFT code, with a search for lower electronic states (124 atoms): 344 s on 32 vCPUs (AMD EPYC).", "a search for a fragment's poses with the learned potential PET-MAD (114 atoms): 1,292 s on 16 vCPUs (Intel Xeon).", "a search for a step's saddles with the learned potential PET-MAD, 2 runs (114 to 138 atoms): 995 to 1,261 s each on 16 vCPUs (AMD EPYC, Intel Xeon).", "a search for a fragment's poses among spectators with the learned potential PET-MAD (138 atoms): 468 s on 16 vCPUs (AMD EPYC).", "rev-vdW-DF2 search for a saddle and its ends in our DFT code, with the learned potential PET-MAD choosing the steps (138 atoms): 4,140 s on 16 vCPUs (Intel Xeon).", "r²SCAN+rVV10 single point on a slab in our DFT code, with a search for lower electronic states, 2 runs (124 to 138 atoms): 345 to 385 s each on 16 vCPUs (AMD EPYC).", "optB88-vdW single point on a slab in our DFT code, with a search for lower electronic states, 2 runs (124 to 138 atoms): 95 to 107 s each on 16 vCPUs (AMD EPYC).", "RPBE single point on a slab in our DFT code, with a search for lower electronic states, 2 runs (124 to 138 atoms): 77 to 160 s each on 16 vCPUs (AMD EPYC).", "rev-vdW-DF2 single point on a slab in our DFT code, with a search for lower electronic states, 2 runs (124 to 138 atoms): 85 to 1,269 s each on 16 vCPUs (AMD EPYC, Intel Xeon).", "rev-vdW-DF2 force constants of an adsorbate by finite differences in our DFT code, 3 runs (138 atoms): 860 to 2,831 s each on 16 vCPUs (AMD EPYC, Intel Xeon)."]}